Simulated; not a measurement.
{"step": "SiHCH2CHCH2* → SiCH2CHCH2* + H*", "face": "CoSi₂(110)", "about": "Part of a network of reactions for the thermal atomic layer deposition of CoSi2 on itself. The slab was cut from the crystal at rev-vdW-DF2's lattice (a = 5.349 Å), and is 7.6 Å thick, with its lowest 60% of atoms held and Co and Si outermost. In rev-vdW-DF2 its surface energy is 16% above that of the lowest face that was tried, (111), at chemical potentials midway between those of the film's equilibria with its two neighbouring solids. In rev-vdW-DF2's tests of this slab with Cl, CO and an adatom, a finer k-mesh than the energies' moved an energy of adsorption by up to 0.03 eV (1.8%), a wider cell (where the site was the same) by 0.02 eV (1.3%), and more held layers by 0.03 eV (1.8%), where the percentages are of those energies' mean size.", "method": "Plane-wave PAW DFT in our DFT code. rev-vdW-DF2 made the structures and vibrations, from starts that learned potentials proposed, and r²SCAN+rVV10, optB88-vdW and RPBE are single points on those structures. optB88-vdW is close kin to rev-vdW-DF2, so their agreement shows little, and RPBE has no dispersion, so it binds large fragments too weakly. A star marks what is adsorbed. Each fragment is alone in its cell on a clean face, where a film that grows is crowded and rough. Energies are electronic, with no zero-point energy unless they say so. The slab is Co30Si60, with its lowest 54 atoms held, in a cell of 1.21 nm² by 25 Å, with a dipole correction. Its k-mesh is 2×2 shifted for structures and 3×3 shifted for energies, which are extrapolated from a Gaussian smearing of 0.2 eV. Each energy had a search for lower electronic states. rev-vdW-DF2's also tested for a magnet, and the other methods have spin only where it found one. Wavenumbers are with the slab held still, so by the reduced mass the stretch of a bond to one of its atoms is too low, by up to about half where that atom is much the lighter. Reactants and products are each at their lowest found, and apart, from runs that aren't among those timed here. Atoms count as bonded within 1.22 times the sum of their covalent radii plus 0.1 Å, and hollows of different stacking aren't told apart.", "search": "The learned potential PET-MAD began 18 scans and 40 guesses with the bonds half made, and refined the lowest, which it also tried at 24 other places. Another learned potential climbed from 32 copies of the lowest tops. DFT tried 3 of the lowest paths, and a lower one may exist. Moves between sites and conformers are taken to be faster than the step. One calculator jumped between all these structures, which is the likely cause of any warning on its trajectory's energy.", "known_errors": ["Against 15 barriers of small molecules on Ru, Rh, Ir and NiAl, derived from measurements (three are those of functionals that match molecular beams, one of them RPBE), the mean absolute error was 0.41 eV (46% of the mean size) in rev-vdW-DF2, 0.50 (55%) in r²SCAN+rVV10, 0.35 (39%) in optB88-vdW and 0.16 (18%) in RPBE. On average rev-vdW-DF2 put the 7 from the gas 0.56 eV (77%) too low, the 5 splittings on the surface 0.29 eV (31%) too low and the 3 recombinations 0.28 eV (22%) too high. In rev-vdW-DF2, 29 differences between them of over 0.2 eV (0.87 on average) were 58% off, and 86% had the right sign. So rev-vdW-DF2 missed our pass mark (0.2 eV and 25%, with differences under 50% off and 85% right in sign). RPBE met it. Trends between faces are barely tested. No measured case had a halogen, a precursor or a large ligand, or was on Mo or a silicide.", "A random 162 steps were searched again on PET-MAD alone, about three times as hard and from another seed. In rev-vdW-DF2 its top was over 0.1 eV lower (about 14% of a typical barrier) in 24, and that much higher in 11. Only 10 of the lower ones were converged saddles that lead to the products, and those were at most 0.5 eV lower.", "As a test of the program alone, VASP made r²SCAN+rVV10 single points on the same structures for 1099 steps of smaller fragments without spin. Its barriers differed from our DFT code's by a mean 0.004 eV (0.6% of their mean size), and by at most 0.03."], "outcome": "The top is a saddle that was converged on DFT's forces, with a negative curvature along its mode. DFT relaxations from its two sides gave the structures before and after it. Those could stop at 0.05 eV/Å, so either may be a shelf and no true minimum.", "top_above_the_reactants_eV": {"rev-vdW-DF2": 0.79, "r²SCAN+rVV10": 0.7, "optB88-vdW": 0.95, "RPBE": 0.36, "range": "0.59 eV, 84% of their mean size (0.25 eV without RPBE)"}, "reaction_energy_eV": {"rev-vdW-DF2": 0.18, "r²SCAN+rVV10": -0.01, "optB88-vdW": 0.43, "RPBE": 0.0, "range": "0.44 eV, 284% of their mean size (0.44 eV without RPBE)", "signs": "too near zero to tell"}, "rates": {"about": "By transition-state theory, at kT/h over the highest in free energy of the top and the two sides, with no tunnelling, diffusion or count of equivalent paths. Where two fragments meet, a constant is per site, and is to be multiplied by both coverages. The adsorbate's atoms vibrate harmonically on a rigid slab, with imaginary modes and those under 50 cm⁻¹ raised to that, which understates the entropy of what is loosely bound.", "°C": [200, 300, 400], "forward": {"rev-vdW-DF2_zero_point_change_to_the_top_eV": -0.07, "rev-vdW-DF2_prefactor_over_the_top_at_300_°C_per_s": "6.6e+14", "log10_rate_constant_per_s": {"rev-vdW-DF2": [7.1, 8.5, 9.6], "r²SCAN+rVV10": [8.0, 9.3, 10.2], "optB88-vdW": [5.3, 7.1, 8.4], "RPBE": [11.6, 12.3, 12.8], "range": [6.3, 5.2, 4.4], "range_without_RPBE": [2.7, 2.2, 1.8]}}, "backward": {"rev-vdW-DF2_zero_point_change_to_the_top_eV": -0.04, "rev-vdW-DF2_prefactor_over_the_top_at_300_°C_per_s": "9.2e+13", "log10_rate_constant_per_s": {"rev-vdW-DF2": [7.9, 9.0, 9.8], "r²SCAN+rVV10": [6.8, 8.1, 9.0], "optB88-vdW": [8.8, 9.8, 10.5], "RPBE": [10.6, 11.2, 11.7], "range": [3.8, 3.1, 2.7], "range_without_RPBE": [2.0, 1.7, 1.5]}}}, "in_rev-vdW-DF2": {"apart": {"SiHCH2CHCH2*": "C to 1 Si (×2); Si to 1 Co and 1 Si", "SiCH2CHCH2*": "C to 1 Co (×2); Si to 2 Co and 4 Si", "H*": "H to 1 Co and 1 Si"}, "along_the_path": {"before": {"eV_against_the_top_on_the_structures_mesh": -0.03, "parting_Si9–H10_Å": 1.78, "bonded": "Si to 1 Co and 2 Si; H to 1 Co"}, "top": {"eV_against_the_top_on_the_structures_mesh": 0.0, "parting_Si9–H10_Å": 2.08, "bonded": "Si to 1 Co and 4 Si; H to 1 Co"}, "after": {"eV_against_the_top_on_the_structures_mesh": -0.28, "parting_Si9–H10_Å": 3.66, "bonded": "Si to 2 Co and 4 Si; H to 1 Co and 1 Si"}}, "at_the_top": {"bonds_to_the_slab_Å": {"Si9–Co(s)": [2.33], "Si9–Si(s)": [2.51, 2.52, 2.83, 2.85], "H10–Co(s)": [1.54]}, "own_bonds_Å": {"C1–C4": 1.34, "C4–C6": 1.49, "C6–Si9": 1.91}, "bader_charge_e": 0.09, "bader_charges_e": {"C1": -0.04, "C4": -0.04, "C6": -0.63, "Si9": 0.89}, "work_function_eV": {"clean": 5.09, "with_it": 4.66}, "d_band_centre_of_the_bonded_atoms_when_clean_eV": -1.17, "largest_move_of_a_slab_atom_Å": 0.23, "wavenumbers_cm-1": "36 43 54 97 118 172 226 291 372 409 413 579 704 755 897 916 978 1005 1101 1167 1287 1383 1411 1626 1775 2947 3002 3038 3044 3132", "structure_Å": "C1 0.00 0.00 4.08; H2 0.97 -0.46 4.26; H3 -0.10 1.06 4.33; C4 -1.03 -0.70 3.58; H5 -1.98 -0.19 3.41; C6 -0.96 -2.13 3.17; H7 -1.89 -2.67 3.38; H8 -0.12 -2.66 3.64; Si9 -0.68 -2.19 1.28; H10 1.24 -1.49 1.68; Co(s) 1.24 -1.52 0.14; Si(s) -1.65 -4.55 0.01; Si(s) -2.90 -0.96 0.01; Si(s) 0.72 -3.82 -0.02; Si(s) -0.60 -0.05 -0.03"}}, "doubts": ["Some of these results are doubtful; see the notes after them."], "notes_on_the_results": {"doubts": ["SiHCH2CHCH2* moves an atom of the slab by 0.8 Å, so it doesn't simply lie on the face as that was cut.", "On a rigid slab the saddle has no imaginary mode, so its lowest one is left out of the rates."]}, "run_times": ["a search for a fragment's poses with the learned potential PET-MAD (100 atoms): 788 s on 16 vCPUs (AMD EPYC).", "a search for a step's saddles with the learned potential PET-MAD (100 atoms): 1,241 s on 16 vCPUs (Intel Xeon).", "rev-vdW-DF2 search for a saddle and its ends in our DFT code, with the learned potential PET-MAD choosing the steps, 2 runs (100 atoms): 762 to 4,752 s each on 16 vCPUs (Intel Xeon).", "rev-vdW-DF2 relaxation of a slab in our DFT code (90 atoms): 25 s on 16 vCPUs (AMD EPYC).", "rev-vdW-DF2 single point on a slab in our DFT code, with a search for lower electronic states, 3 runs (90 to 100 atoms): 59 to 470 s each on 16 vCPUs (AMD EPYC, Intel Xeon).", "r²SCAN+rVV10 single point on a slab in our DFT code, with a search for lower electronic states, 2 runs (90 to 100 atoms): 132 to 419 s each on 16 vCPUs (AMD EPYC, Intel Xeon).", "optB88-vdW single point on a slab in our DFT code, with a search for lower electronic states, 2 runs (90 to 100 atoms): 67 to 154 s each on 16 vCPUs (AMD EPYC, Intel Xeon).", "RPBE single point on a slab in our DFT code, with a search for lower electronic states, 2 runs (90 to 100 atoms): 38 to 62 s each on 16 vCPUs (AMD EPYC).", "searches for saddles and their ends with a learned potential, and not DFT (100 atoms): 25 s on one shared H100.", "rev-vdW-DF2 force constants of an adsorbate by finite differences in our DFT code, 2 runs (100 atoms): 813 to 2,462 s each on 16 vCPUs (Intel Xeon)."]}